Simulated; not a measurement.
{"formula": "FeIr2Pt", "space_group": "P2/m", "property": "altermagnetism and spin splitting", "method": {"name": "r²SCAN", "program": "dft", "known_error": "Its classing of a given order agreed with a second analysis for all 137 antiferromagnets in our tests, so it is as sure as the calculated order and structure."}, "notes": ["In the calculated order, spins are parallel out to 2.72 Å, and opposed in all of the Fe–Fe pairs at 4.67 Å and in half at 4.70 Å. The real crystal's pattern can be another.", "The values leave out spin–orbit coupling.", "The remaining notes are on the crystal's structure and ground state.", "r²SCAN puts the magnetic metals Cr, Fe and Co too low in energy beside many of their compounds, so one that has been made can seem unstable, most of all where that element is among its competing phases.", "r²SCAN can give a metal moments that are too large, or that the real one lacks, and can choose the wrong order."], "caution": "The crystal's structure or ground state is in some doubt; see the notes after the results.", "values": {"is_altermagnet": false, "largest_spin_moment_within_a_sphere_μB": 3.35}, "structure": {"cell": {"a": 4.7, "b": 2.72, "c": 4.666, "beta": 109.2}, "sites": [["Fe", "1a", 0, 0, 0], ["Ir", "1f", 0, 0.5, 0.5], ["Ir", "1g", 0.5, 0, 0.5], ["Pt", "1e", 0.5, 0.5, 0]], "relaxed_in": "r²SCAN", "starting_structure": "a calculated one from the Alexandria database"}, "ground_state": {"method": "r²SCAN", "program": "dft", "energy_above_hull_meV_per_atom": 51, "magnetic_order": "antiferromagnetic"}, "notes_on_the_results": {"notes": ["It isn't an altermagnet, since a translation takes one spin's atoms to the other's, which makes the two spins' bands the same at every k-point. None of the orders that were searched is one.", "The remaining notes are on the crystal's structure and ground state.", "In its magnetic order, a distortion shifts atoms by up to 0.02 Å, which is averaged out in the structure that is given."]}}